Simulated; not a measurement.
{"series": "Guests between the atoms in AlSb (F-43m)", "what_changes": "the guest", "about": "These values are gathered from the members' own records, and the series may have further members that aren't given here. A pair of members is compared in the methods that have both. The methods disagree on it if two put it in opposite orders, each by more than any stated margin, and it's otherwise too close to tell if one is within that margin. Signs are counted likewise. A percentage is null where the mean size is within the margin. Agreement between methods doesn't show that they're right.", "quantities": [{"quantity": "the donor level, at which it stops being positive, in eV below the conduction-band bottom", "methods_and_checks": ["Each member is one guest atom in a supercell at one k-point, corrected for the cell's size, and usually by a larger cell in r²SCAN, which in narrow gaps has four. With VASP its structures were searched for in PBEsol and relaxed in r²SCAN, with rVV10 where that is named. The hybrids HSE06 and DD-RSH-CAM, in our DFT code, start mainly from those and from each other's, and r²SCAN's levels are set against HSE06's band edges, so the three aren't independent. Spin–orbit coupling is left out. Where an element has several sites, members may be on different ones. A value that isn't settled is left out, and the members' own records have further doubts. On 104 measured levels r²SCAN was 14% of the gap off on average, which passed our mark. It missed on 3d metals on a site and in Ge. On 105 measured levels HSE06 was 13% of the gap off on average, which passed our mark. It missed on 3d metals on a site, on interstitials and in Ge. On 98 measured levels DD-RSH-CAM was 16% of the gap off on average, which passed our mark. It missed on 3d metals on a site, on interstitials, in Ge, on single acceptors, on interstitial hydrogen and on 3d metals. The tests of the method as it's run here weren't blind: the calculation, and our rules for which values count, were refined after results on those cases had been seen, though nothing was fitted to them. In earlier blind tests against measurement, all three passed our mark on hydrogen and missed it on single donors, and r²SCAN passed it on 3d metals and missed it on single acceptors. A level in the gap is never negative, so the tally of signs says nothing here."], "members": [{"member": "H", "note": "It is (+1/−1) in each method.", "r²SCAN+rVV10": 1.1, "HSE06": 1.11, "DD-RSH-CAM": 1.12}, {"member": "Li", "note": "A hydrogen-like model gives it in each method.", "r²SCAN+rVV10": 0.03, "HSE06": 0.03, "DD-RSH-CAM": 0.03}, {"member": "B", "note": "It is (+1/−1) in HSE06 and DD-RSH-CAM. It was also given starting structures that our other runs suggested, which other members may have lacked. At a charge of +1 it has taken one Al's site in r²SCAN+rVV10, so the atom without a site is the host's. At a charge of −3 it has taken one Sb's site in r²SCAN+rVV10, so the atom without a site is the host's.", "r²SCAN+rVV10": 0.92, "HSE06": 0.84, "DD-RSH-CAM": 0.8}, {"member": "C", "note": "None is counted, though there may be one, in HSE06 and DD-RSH-CAM. It was also given starting structures that our other runs suggested, which other members may have lacked. At a charge of 0 it has taken one Sb's site in r²SCAN+rVV10, so the atom without a site is the host's.", "r²SCAN+rVV10": 1.69}, {"member": "N", "r²SCAN+rVV10": 1.59, "HSE06": 1.72, "DD-RSH-CAM": 1.68}, {"member": "O", "note": "None is counted, though there may be one, in each method."}, {"member": "F", "note": "It is (+1/−1) in each method.", "r²SCAN+rVV10": 1.49, "HSE06": 1.52, "DD-RSH-CAM": 1.51}, {"member": "Na", "note": "A hydrogen-like model gives it in each method.", "r²SCAN+rVV10": 0.03, "HSE06": 0.03, "DD-RSH-CAM": 0.03}, {"member": "Mg", "note": "It is (+2/0) in each method. At a charge of 0 it has taken one Al's site in r²SCAN+rVV10, so the atom without a site is the host's.", "r²SCAN+rVV10": 0.78, "HSE06": 0.85, "DD-RSH-CAM": 0.88}, {"member": "Si", "note": "It was also given starting structures that our other runs suggested, which other members may have lacked. At a charge of −2 it has taken one Sb's site in r²SCAN+rVV10, so the atom without a site is the host's.", "r²SCAN+rVV10": 0.74, "HSE06": 0.8, "DD-RSH-CAM": 0.81}, {"member": "P", "note": "It is (+1/−1) in HSE06 and DD-RSH-CAM.", "r²SCAN+rVV10": 1.1, "HSE06": 1.08, "DD-RSH-CAM": 1.09}, {"member": "Cl", "note": "It is (+1/−1) in each method.", "r²SCAN+rVV10": 1.17, "HSE06": 1.26, "DD-RSH-CAM": 1.26}, {"member": "Ar", "note": "None was found in each method."}, {"member": "K", "note": "A hydrogen-like model gives it in each method.", "r²SCAN+rVV10": 0.03, "HSE06": 0.03, "DD-RSH-CAM": 0.03}, {"member": "Ti", "note": "A spread carrier makes it less sure in DD-RSH-CAM.", "r²SCAN+rVV10": 0.16, "HSE06": 0.1, "DD-RSH-CAM": 0.12}, {"member": "Cr", "note": "It is (+1/−1) in r²SCAN+rVV10 and HSE06. A spread carrier makes it less sure in DD-RSH-CAM. At a charge of −1 it has taken one Al's site in r²SCAN+rVV10, so the atom without a site is the host's.", "r²SCAN+rVV10": 0.19, "HSE06": 0.2, "DD-RSH-CAM": 0.26}, {"member": "Mn", "note": "It was also given starting structures that our other runs suggested, which other members may have lacked. At a charge of 0 and −1 it has taken one Al's site in r²SCAN+rVV10, so the atom without a site is the host's.", "r²SCAN+rVV10": 0.66, "HSE06": 0.77, "DD-RSH-CAM": 0.83}, {"member": "Fe", "r²SCAN+rVV10": 0.81, "HSE06": 0.42, "DD-RSH-CAM": 0.43}, {"member": "Co", "r²SCAN+rVV10": 0.55, "HSE06": 0.47, "DD-RSH-CAM": 0.43}, {"member": "Ni", "r²SCAN+rVV10": 1.47, "HSE06": 1.26, "DD-RSH-CAM": 0.35}, {"member": "Cu", "note": "It is (+1/−1) in HSE06 and DD-RSH-CAM. It isn't settled in r²SCAN+rVV10. At a charge of −1 it has taken one Al's site in r²SCAN+rVV10, so the atom without a site is the host's.", "HSE06": 0.51, "DD-RSH-CAM": 0.48}, {"member": "Zn", "r²SCAN+rVV10": 1.15, "HSE06": 1.14, "DD-RSH-CAM": 1.05}, {"member": "As", "r²SCAN+rVV10": 1.09, "HSE06": 1.17, "DD-RSH-CAM": 1.16}, {"member": "Mo", "r²SCAN+rVV10": 1.18, "HSE06": 1.23, "DD-RSH-CAM": 1.2}, {"member": "Ru", "r²SCAN+rVV10": 1.35, "HSE06": 1.5, "DD-RSH-CAM": 1.66}, {"member": "Pd", "note": "None was found in HSE06. None is counted, though there may be one, in r²SCAN+rVV10 and DD-RSH-CAM."}, {"member": "Ag", "note": "It isn't settled in r²SCAN+rVV10. At a charge of −1 it has taken one Al's site in r²SCAN+rVV10, so the atom without a site is the host's.", "HSE06": 0.39, "DD-RSH-CAM": 0.39}, {"member": "Ta", "r²SCAN+rVV10": 0.69, "HSE06": 0.71, "DD-RSH-CAM": 0.74}, {"member": "W", "r²SCAN+rVV10": 1.12, "HSE06": 1.16, "DD-RSH-CAM": 1.17}, {"member": "Pt", "note": "None is counted, though there may be one, in each method."}, {"member": "Au", "note": "It is (+1/−1) in HSE06. It isn't settled in r²SCAN+rVV10.", "HSE06": 0.75, "DD-RSH-CAM": 0.77}], "agreement": {"margin": 0.05, "all methods": {"on_each_member's_sign": {"agree": 23, "disagree": 0, "too_close_to_tell": 3}, "on_each_pair's_order": {"agree": 263, "disagree": 23, "too_close_to_tell": 39}}, "DD-RSH-CAM against HSE06": {"on_each_member's_sign": {"agree": 23, "disagree": 0, "too_close_to_tell": 3}, "on_each_pair's_order": {"agree": 277, "disagree": 14, "too_close_to_tell": 34}, "mean_difference": -0.0296, "mean_absolute_difference_as_percent_of_the_mean_size": 7.7, "mean_absolute_difference_in_changes_between_members_as_percent_of_their_mean_size": 19.6}, "r²SCAN+rVV10 against HSE06": {"on_each_member's_sign": {"agree": 20, "disagree": 0, "too_close_to_tell": 3}, "on_each_pair's_order": {"agree": 219, "disagree": 4, "too_close_to_tell": 30}, "mean_difference": 0.0, "mean_absolute_difference_as_percent_of_the_mean_size": 8.8, "mean_absolute_difference_in_changes_between_members_as_percent_of_their_mean_size": 19.4}}}, {"quantity": "the acceptor level, at which it turns negative, in eV above the valence-band top", "methods_and_checks": ["Each member is one guest atom in a supercell at one k-point, corrected for the cell's size, and usually by a larger cell in r²SCAN, which in narrow gaps has four. With VASP its structures were searched for in PBEsol and relaxed in r²SCAN, with rVV10 where that is named. The hybrids HSE06 and DD-RSH-CAM, in our DFT code, start mainly from those and from each other's, and r²SCAN's levels are set against HSE06's band edges, so the three aren't independent. Spin–orbit coupling is left out. Where an element has several sites, members may be on different ones. A value that isn't settled is left out, and the members' own records have further doubts. On 104 measured levels r²SCAN was 14% of the gap off on average, which passed our mark. It missed on 3d metals on a site and in Ge. On 105 measured levels HSE06 was 13% of the gap off on average, which passed our mark. It missed on 3d metals on a site, on interstitials and in Ge. On 98 measured levels DD-RSH-CAM was 16% of the gap off on average, which passed our mark. It missed on 3d metals on a site, on interstitials, in Ge, on single acceptors, on interstitial hydrogen and on 3d metals. The tests of the method as it's run here weren't blind: the calculation, and our rules for which values count, were refined after results on those cases had been seen, though nothing was fitted to them. In earlier blind tests against measurement, all three passed our mark on hydrogen and missed it on single donors, and r²SCAN passed it on 3d metals and missed it on single acceptors. A level in the gap is never negative, so the tally of signs says nothing here."], "members": [{"member": "H", "note": "It is (+1/−1) in each method.", "r²SCAN+rVV10": 0.66, "HSE06": 0.65, "DD-RSH-CAM": 0.67}, {"member": "Li", "note": "None was found in each method."}, {"member": "B", "note": "It is (+1/−1) in HSE06 and DD-RSH-CAM. It was also given starting structures that our other runs suggested, which other members may have lacked. At a charge of +1 it has taken one Al's site in r²SCAN+rVV10, so the atom without a site is the host's. At a charge of −3 it has taken one Sb's site in r²SCAN+rVV10, so the atom without a site is the host's.", "r²SCAN+rVV10": 1.01, "HSE06": 0.92, "DD-RSH-CAM": 1.0}, {"member": "C", "note": "It is (0/−2) in each method. It was also given starting structures that our other runs suggested, which other members may have lacked. At a charge of 0 it has taken one Sb's site in r²SCAN+rVV10, so the atom without a site is the host's.", "r²SCAN+rVV10": 1.26, "HSE06": 1.22, "DD-RSH-CAM": 1.24}, {"member": "N", "r²SCAN+rVV10": 0.83, "HSE06": 0.74, "DD-RSH-CAM": 0.78}, {"member": "O", "note": "It is (0/−2) in r²SCAN+rVV10 and HSE06. A spread carrier makes it less sure in DD-RSH-CAM.", "r²SCAN+rVV10": 0.66, "HSE06": 0.66, "DD-RSH-CAM": 0.64}, {"member": "F", "note": "It is (+1/−1) in each method.", "r²SCAN+rVV10": 0.27, "HSE06": 0.23, "DD-RSH-CAM": 0.28}, {"member": "Na", "note": "None was found in each method."}, {"member": "Mg", "note": "None is counted, though there may be one, in each method. At a charge of 0 it has taken one Al's site in r²SCAN+rVV10, so the atom without a site is the host's."}, {"member": "Si", "note": "It is (0/−2) in each method. It was also given starting structures that our other runs suggested, which other members may have lacked. At a charge of −2 it has taken one Sb's site in r²SCAN+rVV10, so the atom without a site is the host's.", "r²SCAN+rVV10": 1.4, "HSE06": 1.33, "DD-RSH-CAM": 1.37}, {"member": "P", "note": "It is (+1/−1) in HSE06 and DD-RSH-CAM.", "r²SCAN+rVV10": 0.74, "HSE06": 0.68, "DD-RSH-CAM": 0.7}, {"member": "Cl", "note": "It is (+1/−1) in each method.", "r²SCAN+rVV10": 0.59, "HSE06": 0.49, "DD-RSH-CAM": 0.53}, {"member": "Ar", "note": "None was found in each method."}, {"member": "K", "note": "None was found in each method."}, {"member": "Ti", "note": "None was found in each method."}, {"member": "Cr", "note": "It is (+1/−1) in r²SCAN+rVV10 and HSE06. A spread carrier makes it less sure in DD-RSH-CAM. At a charge of −1 it has taken one Al's site in r²SCAN+rVV10, so the atom without a site is the host's.", "r²SCAN+rVV10": 1.57, "HSE06": 1.55, "DD-RSH-CAM": 1.75}, {"member": "Mn", "note": "None was found in DD-RSH-CAM. It was also given starting structures that our other runs suggested, which other members may have lacked. At a charge of 0 and −1 it has taken one Al's site in r²SCAN+rVV10, so the atom without a site is the host's.", "r²SCAN+rVV10": 1.54, "HSE06": 1.57}, {"member": "Fe", "r²SCAN+rVV10": 1.63, "HSE06": 1.74, "DD-RSH-CAM": 1.79}, {"member": "Co", "note": "None is counted, though there may be one, in HSE06 and DD-RSH-CAM. It isn't settled in r²SCAN+rVV10."}, {"member": "Ni", "note": "It is (0/−2) in r²SCAN+rVV10 and HSE06.", "r²SCAN+rVV10": 1.56, "HSE06": 1.62, "DD-RSH-CAM": 1.64}, {"member": "Cu", "note": "It is (+1/−1) in HSE06 and DD-RSH-CAM. It isn't settled in r²SCAN+rVV10. At a charge of −1 it has taken one Al's site in r²SCAN+rVV10, so the atom without a site is the host's.", "HSE06": 1.25, "DD-RSH-CAM": 1.31}, {"member": "Zn", "note": "None was found in each method."}, {"member": "As", "r²SCAN+rVV10": 0.78, "HSE06": 0.7, "DD-RSH-CAM": 0.73}, {"member": "Mo", "note": "None was found in each method."}, {"member": "Ru", "note": "It is (0/−2) in each method.", "r²SCAN+rVV10": 1.5, "HSE06": 1.53, "DD-RSH-CAM": 1.75}, {"member": "Pd", "note": "None was found in HSE06. None is counted, though there may be one, in r²SCAN+rVV10 and DD-RSH-CAM."}, {"member": "Ag", "note": "It isn't settled in r²SCAN+rVV10. At a charge of −1 it has taken one Al's site in r²SCAN+rVV10, so the atom without a site is the host's.", "HSE06": 1.37, "DD-RSH-CAM": 1.44}, {"member": "Ta", "r²SCAN+rVV10": 1.43, "HSE06": 1.41, "DD-RSH-CAM": 1.41}, {"member": "W", "note": "None was found in HSE06. It isn't settled in DD-RSH-CAM.", "r²SCAN+rVV10": 1.74}, {"member": "Pt", "note": "It is (0/−2) in each method.", "r²SCAN+rVV10": 1.47, "HSE06": 1.48, "DD-RSH-CAM": 1.55}, {"member": "Au", "note": "It is (+1/−1) in HSE06. It isn't settled in r²SCAN+rVV10.", "HSE06": 1.0, "DD-RSH-CAM": 1.07}], "agreement": {"margin": 0.05, "all methods": {"on_each_member's_sign": {"agree": 20, "disagree": 0}, "on_each_pair's_order": {"agree": 166, "disagree": 2, "too_close_to_tell": 19}}, "DD-RSH-CAM against HSE06": {"on_each_member's_sign": {"agree": 19, "disagree": 0}, "on_each_pair's_order": {"agree": 154, "disagree": 2, "too_close_to_tell": 15}, "mean_difference": 0.0568, "mean_absolute_difference_as_percent_of_the_mean_size": 5.4, "mean_absolute_difference_in_changes_between_members_as_percent_of_their_mean_size": 11.5}, "r²SCAN+rVV10 against HSE06": {"on_each_member's_sign": {"agree": 17, "disagree": 0}, "on_each_pair's_order": {"agree": 121, "disagree": 0, "too_close_to_tell": 15}, "mean_difference": 0.0224, "mean_absolute_difference_as_percent_of_the_mean_size": 4.6, "mean_absolute_difference_in_changes_between_members_as_percent_of_their_mean_size": 12.2}}}, {"quantity": "formation energy from the elements at 0 K, with the Fermi level in mid-gap, in eV", "methods_and_checks": ["The guest comes from its element at 0 K, and any atom that it replaces returns to its own, so no compound limits their chemical potentials. The Fermi level is in the middle of HSE06's gap, and each method has its own lowest charge there. The elements have r²SCAN's structures and magnetic orders in each method, but for weak moments and moves worth under 0.05 eV, and any change that r²SCAN found in a larger supercell is added in each. Unless it's noted otherwise, the r²SCAN and rev-vdW-DF2 values are VASP's, shifted by our DFT code's difference from it on single points in r²SCAN. The HSE06 value comes from the same code and supercells as its levels, with no dispersion forces. The rev-vdW-DF2 value comes from single points in VASP on r²SCAN's structures and spins, at each charge within 0.5 eV of the lowest in r²SCAN. HSE06's and rev-vdW-DF2's formation energies haven't been checked against measurements."], "members": [{"member": "H", "r²SCAN+rVV10": 1.06, "HSE06": 1.09, "rev-vdW-DF2": 0.91}, {"member": "Li", "r²SCAN+rVV10": -0.34, "HSE06": -0.22, "rev-vdW-DF2": -0.25}, {"member": "B", "note": "The charge in mid-gap is 0 in r²SCAN+rVV10, +1 in HSE06, +1 in rev-vdW-DF2. It was also given starting structures that our other runs suggested, which other members may have lacked. At a charge of +1 it has taken one Al's site in r²SCAN+rVV10, so the atom without a site is the host's. At a charge of −3 it has taken one Sb's site in r²SCAN+rVV10, so the atom without a site is the host's.", "r²SCAN+rVV10": 4.22, "HSE06": 4.37, "rev-vdW-DF2": 3.8}, {"member": "C", "note": "It was also given starting structures that our other runs suggested, which other members may have lacked. At a charge of 0 it has taken one Sb's site in r²SCAN+rVV10, so the atom without a site is the host's.", "r²SCAN+rVV10": 3.88, "HSE06": 4.1, "rev-vdW-DF2": 3.4}, {"member": "N", "r²SCAN+rVV10": 1.33, "HSE06": 1.66, "rev-vdW-DF2": 1.24}, {"member": "O", "r²SCAN+rVV10": -2.41, "HSE06": -2.15, "rev-vdW-DF2": -2.54}, {"member": "F", "r²SCAN+rVV10": -3.44, "HSE06": -3.18, "rev-vdW-DF2": -3.4}, {"member": "Na", "r²SCAN+rVV10": 0.2, "HSE06": 0.44, "rev-vdW-DF2": 0.41}, {"member": "Mg", "note": "The charge in mid-gap is +2 in r²SCAN+rVV10, +2 in HSE06, 0 in rev-vdW-DF2. At a charge of 0 it has taken one Al's site in r²SCAN+rVV10, so the atom without a site is the host's.", "r²SCAN+rVV10": 1.35, "HSE06": 1.56, "rev-vdW-DF2": 1.36}, {"member": "Si", "note": "It was also given starting structures that our other runs suggested, which other members may have lacked. At a charge of −2 it has taken one Sb's site in r²SCAN+rVV10, so the atom without a site is the host's.", "r²SCAN+rVV10": 3.33, "HSE06": 3.5, "rev-vdW-DF2": 3.02}, {"member": "P", "r²SCAN+rVV10": 2.39, "HSE06": 2.41, "rev-vdW-DF2": 2.16}, {"member": "Cl", "r²SCAN+rVV10": 0.05, "HSE06": 0.26, "rev-vdW-DF2": -0.09}, {"member": "Ar", "r²SCAN+rVV10": 3.04, "HSE06": 3.28, "rev-vdW-DF2": 2.87}, {"member": "K", "r²SCAN+rVV10": 1.34, "HSE06": 1.68, "rev-vdW-DF2": 1.37}, {"member": "Ti", "note": "HSE06's value rests on elemental Ti, and a hybrid is poorly suited to a metal with partly filled d bands.", "r²SCAN+rVV10": 0.95, "HSE06": 0.87, "rev-vdW-DF2": 1.39}, {"member": "Cr", "note": "HSE06's value rests on elemental Cr, and a hybrid is poorly suited to a magnetic metal. At a charge of −1 it has taken one Al's site in r²SCAN+rVV10, so the atom without a site is the host's.", "r²SCAN+rVV10": 1.64, "HSE06": 1.24, "rev-vdW-DF2": 2.18}, {"member": "Mn", "note": "HSE06's value rests on elemental Mn, and a hybrid is poorly suited to a magnetic metal. It was also given starting structures that our other runs suggested, which other members may have lacked. At a charge of 0 and −1 it has taken one Al's site in r²SCAN+rVV10, so the atom without a site is the host's.", "r²SCAN+rVV10": 1.66, "HSE06": 1.29, "rev-vdW-DF2": 2.08}, {"member": "Fe", "note": "The charge in mid-gap is +1 in r²SCAN+rVV10, +1 in HSE06, 0 in rev-vdW-DF2. HSE06's value rests on elemental Fe, and a hybrid is poorly suited to a magnetic metal.", "r²SCAN+rVV10": 2.13, "HSE06": 1.57, "rev-vdW-DF2": 2.17}, {"member": "Co", "note": "HSE06's value rests on elemental Co, and a hybrid is poorly suited to a magnetic metal.", "r²SCAN+rVV10": 1.7, "HSE06": 0.95, "rev-vdW-DF2": 2.09}, {"member": "Ni", "note": "HSE06's value rests on elemental Ni, and a hybrid is poorly suited to a magnetic metal.", "r²SCAN+rVV10": 1.21, "HSE06": 0.9, "rev-vdW-DF2": 1.08}, {"member": "Cu", "note": "At a charge of −1 it has taken one Al's site in r²SCAN+rVV10, so the atom without a site is the host's.", "HSE06": 1.24}, {"member": "Zn", "r²SCAN+rVV10": 1.66, "HSE06": 1.69, "rev-vdW-DF2": 1.4}, {"member": "As", "r²SCAN+rVV10": 2.57, "HSE06": 2.58, "rev-vdW-DF2": 2.37}, {"member": "Mo", "note": "HSE06's value rests on elemental Mo, and a hybrid is poorly suited to a metal with partly filled d bands.", "r²SCAN+rVV10": 2.69, "HSE06": 2.61, "rev-vdW-DF2": 2.78}, {"member": "Ru", "note": "HSE06's value rests on elemental Ru, and a hybrid is poorly suited to a metal with partly filled d bands.", "r²SCAN+rVV10": 1.86, "HSE06": 1.4, "rev-vdW-DF2": 2.17}, {"member": "Pd", "note": "HSE06's value rests on elemental Pd, and a hybrid is poorly suited to a metal with partly filled d bands.", "r²SCAN+rVV10": 0.23, "HSE06": -0.2, "rev-vdW-DF2": 0.26}, {"member": "Ag", "note": "At a charge of −1 it has taken one Al's site in r²SCAN+rVV10, so the atom without a site is the host's.", "HSE06": 1.33}, {"member": "Ta", "note": "HSE06's value rests on elemental Ta, and a hybrid is poorly suited to a metal with partly filled d bands.", "r²SCAN+rVV10": 3.31, "HSE06": 3.36, "rev-vdW-DF2": 3.51}, {"member": "W", "note": "HSE06's value rests on elemental W, and a hybrid is poorly suited to a metal with partly filled d bands.", "r²SCAN+rVV10": 4.05, "HSE06": 4.07, "rev-vdW-DF2": 4.04}, {"member": "Pt", "note": "HSE06's value rests on elemental Pt, and a hybrid is poorly suited to a metal with partly filled d bands.", "r²SCAN+rVV10": 0.6, "HSE06": 0.27, "rev-vdW-DF2": 0.68}, {"member": "Au", "HSE06": 1.5}], "agreement": {"margin": 0.1, "all methods": {"on_each_member's_sign": {"agree": 26, "disagree": 1, "too_close_to_tell": 1}, "on_each_pair's_order": {"agree": 315, "disagree": 28, "too_close_to_tell": 35}}, "r²SCAN+rVV10 against HSE06": {"on_each_member's_sign": {"agree": 26, "disagree": 1, "too_close_to_tell": 1}, "on_each_pair's_order": {"agree": 336, "disagree": 19, "too_close_to_tell": 23}, "mean_difference": 0.0307, "mean_absolute_difference_as_percent_of_the_mean_size": 12.6, "mean_absolute_difference_in_changes_between_members_as_percent_of_their_mean_size": 17.4}, "rev-vdW-DF2 against HSE06": {"on_each_member's_sign": {"agree": 26, "disagree": 1, "too_close_to_tell": 1}, "on_each_pair's_order": {"agree": 316, "disagree": 27, "too_close_to_tell": 35}, "mean_difference": 0.0379, "mean_absolute_difference_as_percent_of_the_mean_size": 21.2, "mean_absolute_difference_in_changes_between_members_as_percent_of_their_mean_size": 28.8}}}, {"quantity": "its charge with the Fermi level in mid-gap", "methods_and_checks": ["Each member is one guest atom in a supercell at one k-point, corrected for the cell's size, and usually by a larger cell in r²SCAN, which in narrow gaps has four. With VASP its structures were searched for in PBEsol and relaxed in r²SCAN, with rVV10 where that is named. The hybrids HSE06 and DD-RSH-CAM, in our DFT code, start mainly from those and from each other's, and r²SCAN's levels are set against HSE06's band edges, so the three aren't independent. Spin–orbit coupling is left out. Where an element has several sites, members may be on different ones. A value that isn't settled is left out, and the members' own records have further doubts. On 104 measured levels r²SCAN was 14% of the gap off on average, which passed our mark. It missed on 3d metals on a site and in Ge. On 105 measured levels HSE06 was 13% of the gap off on average, which passed our mark. It missed on 3d metals on a site, on interstitials and in Ge. On 98 measured levels DD-RSH-CAM was 16% of the gap off on average, which passed our mark. It missed on 3d metals on a site, on interstitials, in Ge, on single acceptors, on interstitial hydrogen and on 3d metals. The tests of the method as it's run here weren't blind: the calculation, and our rules for which values count, were refined after results on those cases had been seen, though nothing was fitted to them. In earlier blind tests against measurement, all three passed our mark on hydrogen and missed it on single donors, and r²SCAN passed it on 3d metals and missed it on single acceptors. In the tallies, a charge of 0 or two equal charges count as too close to tell."], "members": [{"member": "H", "r²SCAN+rVV10": -1.0, "HSE06": -1.0, "DD-RSH-CAM": -1.0}, {"member": "Li", "r²SCAN+rVV10": 1.0, "HSE06": 1.0, "DD-RSH-CAM": 1.0}, {"member": "B", "note": "It was also given starting structures that our other runs suggested, which other members may have lacked. At a charge of +1 it has taken one Al's site in r²SCAN+rVV10, so the atom without a site is the host's. At a charge of −3 it has taken one Sb's site in r²SCAN+rVV10, so the atom without a site is the host's.", "r²SCAN+rVV10": 0.0, "HSE06": 1.0, "DD-RSH-CAM": 1.0}, {"member": "C", "note": "It was also given starting structures that our other runs suggested, which other members may have lacked. At a charge of 0 it has taken one Sb's site in r²SCAN+rVV10, so the atom without a site is the host's.", "r²SCAN+rVV10": 0.0, "HSE06": 0.0, "DD-RSH-CAM": 0.0}, {"member": "N", "r²SCAN+rVV10": -1.0, "HSE06": -1.0, "DD-RSH-CAM": -1.0}, {"member": "O", "r²SCAN+rVV10": -2.0, "HSE06": -2.0, "DD-RSH-CAM": -2.0}, {"member": "F", "r²SCAN+rVV10": -1.0, "HSE06": -1.0, "DD-RSH-CAM": -1.0}, {"member": "Na", "r²SCAN+rVV10": 1.0, "HSE06": 1.0, "DD-RSH-CAM": 1.0}, {"member": "Mg", "note": "At a charge of 0 it has taken one Al's site in r²SCAN+rVV10, so the atom without a site is the host's.", "r²SCAN+rVV10": 2.0, "HSE06": 2.0, "DD-RSH-CAM": 2.0}, {"member": "Si", "note": "It was also given starting structures that our other runs suggested, which other members may have lacked. At a charge of −2 it has taken one Sb's site in r²SCAN+rVV10, so the atom without a site is the host's.", "r²SCAN+rVV10": 1.0, "HSE06": 1.0, "DD-RSH-CAM": 1.0}, {"member": "P", "r²SCAN+rVV10": -1.0, "HSE06": -1.0, "DD-RSH-CAM": -1.0}, {"member": "Cl", "r²SCAN+rVV10": -1.0, "HSE06": -1.0, "DD-RSH-CAM": -1.0}, {"member": "Ar", "r²SCAN+rVV10": 0.0, "HSE06": 0.0, "DD-RSH-CAM": 0.0}, {"member": "K", "r²SCAN+rVV10": 1.0, "HSE06": 1.0, "DD-RSH-CAM": 1.0}, {"member": "Ti", "r²SCAN+rVV10": 1.0, "HSE06": 1.0, "DD-RSH-CAM": 1.0}, {"member": "Cr", "note": "At a charge of −1 it has taken one Al's site in r²SCAN+rVV10, so the atom without a site is the host's.", "r²SCAN+rVV10": 1.0, "HSE06": 1.0, "DD-RSH-CAM": 1.0}, {"member": "Mn", "note": "It was also given starting structures that our other runs suggested, which other members may have lacked. At a charge of 0 and −1 it has taken one Al's site in r²SCAN+rVV10, so the atom without a site is the host's.", "r²SCAN+rVV10": 1.0, "HSE06": 1.0, "DD-RSH-CAM": 2.0}, {"member": "Fe", "r²SCAN+rVV10": 1.0, "HSE06": 1.0, "DD-RSH-CAM": 1.0}, {"member": "Co", "r²SCAN+rVV10": 1.0, "HSE06": 1.0, "DD-RSH-CAM": 1.0}, {"member": "Ni", "r²SCAN+rVV10": 0.0, "HSE06": 0.0, "DD-RSH-CAM": 1.0}, {"member": "Cu", "note": "At a charge of −1 it has taken one Al's site in r²SCAN+rVV10, so the atom without a site is the host's.", "HSE06": 1.0, "DD-RSH-CAM": 1.0}, {"member": "Zn", "r²SCAN+rVV10": 0.0, "HSE06": 0.0, "DD-RSH-CAM": 0.0}, {"member": "As", "r²SCAN+rVV10": -1.0, "HSE06": -1.0, "DD-RSH-CAM": -1.0}, {"member": "Mo", "r²SCAN+rVV10": 0.0, "HSE06": 0.0, "DD-RSH-CAM": 0.0}, {"member": "Ru", "r²SCAN+rVV10": 0.0, "HSE06": 0.0, "DD-RSH-CAM": 0.0}, {"member": "Pd", "r²SCAN+rVV10": 0.0, "HSE06": 0.0, "DD-RSH-CAM": 0.0}, {"member": "Ag", "note": "At a charge of −1 it has taken one Al's site in r²SCAN+rVV10, so the atom without a site is the host's.", "HSE06": 1.0, "DD-RSH-CAM": 1.0}, {"member": "Ta", "r²SCAN+rVV10": 1.0, "HSE06": 1.0, "DD-RSH-CAM": 1.0}, {"member": "W", "r²SCAN+rVV10": 0.0, "HSE06": 0.0}, {"member": "Pt", "r²SCAN+rVV10": 0.0, "HSE06": 0.0, "DD-RSH-CAM": 0.0}, {"member": "Au", "HSE06": 1.0, "DD-RSH-CAM": 1.0}], "agreement": {"all methods": {"on_each_member's_sign": {"agree": 21, "disagree": 0, "too_close_to_tell": 10}, "on_each_pair's_order": {"agree": 298, "disagree": 0, "too_close_to_tell": 164}}, "DD-RSH-CAM against HSE06": {"on_each_member's_sign": {"agree": 22, "disagree": 0, "too_close_to_tell": 8}, "on_each_pair's_order": {"agree": 287, "disagree": 0, "too_close_to_tell": 148}, "mean_difference": 0.0667, "mean_absolute_difference_as_percent_of_the_mean_size": 8.3, "mean_absolute_difference_in_changes_between_members_as_percent_of_their_mean_size": 12.6}, "r²SCAN+rVV10 against HSE06": {"on_each_member's_sign": {"agree": 18, "disagree": 0, "too_close_to_tell": 10}, "on_each_pair's_order": {"agree": 263, "disagree": 0, "too_close_to_tell": 115}, "mean_difference": -0.0357, "mean_absolute_difference_as_percent_of_the_mean_size": 4.8, "mean_absolute_difference_in_changes_between_members_as_percent_of_their_mean_size": 6.9}}}, {"quantity": "the distance from the guest to its nearest atom at that charge, in Å", "methods_and_checks": ["It is VASP's, in the first supercell, after a search in PBEsol, and wasn't checked against measurement. Each functional relaxes from the last one's structure, and stops once it's predicted to gain under 8 meV more (16 in r²SCAN, after its first step), so distances may be a few hundredths of an Å off its own minimum, or still the last one's."], "members": [{"member": "H", "r²SCAN+rVV10": 1.77}, {"member": "Li", "r²SCAN+rVV10": 2.69}, {"member": "B", "note": "It was also given starting structures that our other runs suggested, which other members may have lacked. At a charge of +1 it has taken one Al's site in r²SCAN+rVV10, so the atom without a site is the host's. At a charge of −3 it has taken one Sb's site in r²SCAN+rVV10, so the atom without a site is the host's.", "r²SCAN+rVV10": 2.2}, {"member": "C", "note": "It was also given starting structures that our other runs suggested, which other members may have lacked. At a charge of 0 it has taken one Sb's site in r²SCAN+rVV10, so the atom without a site is the host's.", "r²SCAN+rVV10": 1.95}, {"member": "N", "r²SCAN+rVV10": 1.78}, {"member": "O", "r²SCAN+rVV10": 1.85}, {"member": "F", "r²SCAN+rVV10": 1.93}, {"member": "Na", "r²SCAN+rVV10": 2.81}, {"member": "Mg", "note": "At a charge of 0 it has taken one Al's site in r²SCAN+rVV10, so the atom without a site is the host's.", "r²SCAN+rVV10": 2.82}, {"member": "Si", "note": "It was also given starting structures that our other runs suggested, which other members may have lacked. At a charge of −2 it has taken one Sb's site in r²SCAN+rVV10, so the atom without a site is the host's.", "r²SCAN+rVV10": 2.63}, {"member": "P", "r²SCAN+rVV10": 2.26}, {"member": "Cl", "r²SCAN+rVV10": 2.54}, {"member": "Ar", "r²SCAN+rVV10": 2.77}, {"member": "K", "r²SCAN+rVV10": 2.86}, {"member": "Ti", "r²SCAN+rVV10": 2.75}, {"member": "Cr", "note": "At a charge of −1 it has taken one Al's site in r²SCAN+rVV10, so the atom without a site is the host's.", "r²SCAN+rVV10": 2.75}, {"member": "Mn", "note": "It was also given starting structures that our other runs suggested, which other members may have lacked. At a charge of 0 and −1 it has taken one Al's site in r²SCAN+rVV10, so the atom without a site is the host's.", "r²SCAN+rVV10": 2.62}, {"member": "Fe", "r²SCAN+rVV10": 2.67}, {"member": "Co", "r²SCAN+rVV10": 2.6}, {"member": "Ni", "r²SCAN+rVV10": 2.51}, {"member": "Zn", "r²SCAN+rVV10": 2.68}, {"member": "As", "r²SCAN+rVV10": 2.34}, {"member": "Mo", "r²SCAN+rVV10": 2.63}, {"member": "Ru", "r²SCAN+rVV10": 2.6}, {"member": "Pd", "r²SCAN+rVV10": 2.53}, {"member": "Ta", "r²SCAN+rVV10": 2.65}, {"member": "W", "r²SCAN+rVV10": 2.63}, {"member": "Pt", "r²SCAN+rVV10": 2.51}]}]}